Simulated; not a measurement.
{"formula": "CaCu3Mn3RuO12", "space_group": "R-3", "property": "relaxed structure and formation energy", "method": {"name": "r²SCAN+U (U = 1.7 eV on Mn)", "program": "dft", "known_error": "On oxides and halides with a U in our tests, it missed measured formation enthalpies by 0.03 eV per atom and volumes by 1% on average. Its competing phases and elements may have used any of our builds. Put on one zero, their energies agreed within 0.13 meV per atom in nine of ten, but about one magnetic run in fifty ended in another state."}, "notes": ["A learned potential took the relaxation's first steps, and DFT finished it. No distortion of lower symmetry was looked for, except any that an order of spins or orbitals brings, so the crystal may be unstable against one.", "The hull is built from a list of measured and predicted phases of these elements, in the same method. Most of those were relaxed by a learned potential and then loosely by DFT, which in a few left the potential's cell as it was.", "The energies of the metals with a U, and of O₂, F₂ and Cl₂, each have a shift that is fitted to measured formation enthalpies.", "The states at the Fermi level are averaged over about 0.1 eV.", "A label such as O1 counts that element's sites, in the structure's order.", "Our list of phases has no other structure of this formula, so none was compared.", "The relaxed crystal is itself among the listed phases, one from the Materials Project.", "r²SCAN binds monovalent Cu in oxides too weakly against divalent Cu and the metal, by about 0.1 eV for each Cu atom in our test against measurement. So it makes Cu₂O unstable against CuO and Cu, though the real one is stable.", "The calculation leaves out spin–orbit coupling, which is strong on Ru, and can change or remove the moments, and with them the order and any gap.", "r²SCAN+U can choose the wrong magnetic order, or give one to a crystal that really has none."], "caution": "Some of these results are doubtful; see the notes after them.", "values": {"formation_energy_eV_per_atom": -1.642, "energy_above_hull_meV_per_atom": 13, "band_gap_eV": 0.0, "states_at_fermi_level_per_eV_per_atom": 0.16, "unenhanced_sommerfeld_coefficient_mJ_per_K2_per_mol_of_atoms": 0.38, "density_g_per_cm3": 5.9, "volume_Å3_per_atom": 9.7, "magnetic_order": "ferrimagnetic", "kind_of_order_is_decided_in_this_method": true, "net_moment_μB_per_formula_unit": 9.83, "dimensions_of_bonding": 3, "is_polar": false, "nearest_neighbours_Å": {"Mn–O": 1.92, "Cu–O": 1.93, "Ru–O": 1.95, "Ca–O": 2.57}, "neighbours": {"Ca": "12 O at 2.57 Å [CaO₁₂ icosahedron]", "Cu": "8 O (4 at 1.93 and 4 at 2.75 Å) [CuO₄ square, angles 84 to 96°; 4 more O at 3.23 Å]", "Mn": "6 O (2 at 1.92 and 4 at 1.94 Å) [MnO₆ octahedron]", "Ru": "6 O at 1.95 Å [RuO₆ octahedron]", "O1": "1 Mn at 1.92 Å, 2 Cu at 1.93 and 2.75 Å, 1 Ru at 1.95 Å and 1 Ca at 2.57 Å", "O2": "2 Cu at 1.93 and 2.75 Å, 2 Mn at 1.94 Å and 1 Ca at 2.57 Å"}, "shortest_distances_of_other_pairs_Å": {"Ca–Ru": 3.16, "Cu–Mn": 3.16, "Ca–Mn": 3.16, "Cu–Ru": 3.16, "Ca–Cu": 3.65, "Cu–Cu": 3.65, "Mn–Mn": 3.65, "Mn–Ru": 3.65}, "lowest_mixture_of_other_formulas": [{"formula": "Mn2RuO6", "space_group": "P4_2/mnm", "share_of_atoms": 0.338, "formation_energy_eV_per_atom": -1.667, "structure_is_from": "our own calculations"}, {"formula": "Ca2Mn3O8", "space_group": "C2/m", "share_of_atoms": 0.325, "formation_energy_eV_per_atom": -2.432, "structure_is_from": "the Materials Project"}, {"formula": "CuO", "space_group": "C2/c", "share_of_atoms": 0.3, "formation_energy_eV_per_atom": -0.845, "structure_is_from": "the Materials Project"}, {"formula": "RuO2", "space_group": "P4_2/mnm", "share_of_atoms": 0.037, "formation_energy_eV_per_atom": -1.292, "structure_is_from": "the Materials Project"}], "energy_above_that_mixture_meV_per_atom": 13}, "structure": {"cell": {"a": 10.316, "c": 6.311}, "sites": [["Ca", "3a", 0, 0, 0], ["Cu", "9e", 0.5, 0, 0], ["Mn", "9d", 0.5, 0, 0.5], ["Ru", "3b", 0, 0, 0.5], ["O", "18f", 0.0177, 0.1618, 0.6805], ["O", "18f", 0.0423, 0.2625, 0.0846]], "relaxed_in": "r²SCAN+U (U = 1.7 eV on Mn)", "before_relaxation": {"source": "a calculated one from the Materials Project", "space_group": "R-3", "cell": {"a": 10.596, "c": 6.404}, "sites": [["Ca", "3a", 0, 0, 0], ["Cu", "9e", 0.5, 0, 0], ["Mn", "9d", 0.5, 0, 0.5], ["Ru", "3b", 0, 0, 0.5], ["O", "18f", 0.0074, 0.1544, 0.6805], ["O", "18f", 0.0513, 0.2684, 0.0877]]}}, "notes_on_the_results": {"notes": ["Through its 12 O, Ca shares faces with 6 Mn and 2 Ru, edges with 6 Cu, and corners with 12 Cu. Through its 8 O, Cu shares edges with 2 Ca, 4 Cu, 6 Mn and 2 Ru, and corners with 4 Ca. Through its 6 O, Mn shares faces with 2 Ca, edges with 6 Cu, and corners with 4 Mn (Mn–O–Mn 140°) and 2 Ru. Through its 6 O, Ru shares faces with 2 Ca, edges with 6 Cu, and corners with 6 Mn.", "The formation energy is relative to fcc Ca, fcc Cu, Mn's fitted energy, hcp Ru and O₂'s fitted energy.", "Occupations of the d shells' natural orbitals, out of 1 for each spin, with U = 1.7 eV on Mn: Mn, majority 1.00, 0.99 × 2, 0.64, 0.52 and minority 0.26 × 2, 0.12, 0.11 × 2.", "The electrons with a U may settle in several states, and this is the lowest that a search found in this cell.", "The crystal comes out as a metal with its U, which suits insulators: a U favours moments, and an order of charges or orbitals that would open a gap can be missed."]}, "run_times": {"relaxation_and_ground_state": ["r²SCAN+U single point (20 atoms, 54 k-points, spin-polarised): 3.3 min on 4 vCPUs (AMD EPYC).", "r²SCAN+U single point (20 atoms, 175 k-points, spin-polarised, light settings): 58 s on 16 vCPUs (AMD EPYC).", "r²SCAN+U search for the lowest filling of the orbitals, 2 runs (20 atoms, 3×3×3 k-mesh, spin-polarised, light settings): 11 to 19 s each on 4 vCPUs (AMD EPYC).", "r²SCAN+U single point, 8 runs (20 atoms): from 7 s (3×3×3 k-mesh, spin-polarised, light settings) to 21 s (54 k-points, spin-polarised) on 4 vCPUs (AMD EPYC), summing to 2.0 min.", "r²SCAN+U single point, 15 runs (spin-polarised): from 12 s (20 atoms, 175 k-points, light settings) to 96 s (40 atoms, 108 k-points, light settings) on 16 vCPUs (AMD EPYC), summing to 7.8 min.", "r²SCAN+U relaxation, 3 runs (20 atoms, 6×6×6 k-mesh, spin-polarised): from 24 s (5 steps) to 68 s (6 steps) on 16 vCPUs (AMD EPYC), summing to 2.2 min.", "r²SCAN+U single point with band energies, 2 runs (20 atoms, 8×8×8 k-mesh, spin-polarised): 24 s (bands at 23 k-points) and 54 s (bands at 250 k-points) on 16 vCPUs (AMD EPYC).", "Together these used 3.7 vCPU-hours."]}}